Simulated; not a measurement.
{"formula": "Sr3Ga2Sb4", "space_group": "C2/c", "property": "relaxed structure and formation energy", "method": {"name": "r²SCAN+rVV10", "program": "dft"}, "notes": ["A learned potential took the relaxation's first steps, and DFT finished it. No distortion of lower symmetry was looked for, except any that an order of spins or orbitals brings, so the crystal may be unstable against one.", "The values with spin–orbit coupling rest on a further run, with no atom moved. All the others leave it out.", "The hull is built from a list of measured and predicted phases of these elements, in the same method. Most of those were relaxed by a learned potential and then loosely by DFT, which in a few left the potential's cell as it was.", "A label such as Sr1 counts that element's sites, in the structure's order.", "Our list of phases has no other structure of this formula, so none was compared."], "caution": "Some of these results are doubtful; see the notes after them.", "structure": {"cell": {"a": 14.378, "b": 11.261, "c": 7.182, "beta": 91.87}, "sites": [["Sr", "4e", 0, 0.103, 0.25], ["Sr", "8f", 0.1221, 0.3758, 0.9815], ["Ga", "8f", 0.204, 0.1182, 0.5832], ["Sb", "8f", 0.1161, 0.3259, 0.4834], ["Sb", "8f", 0.1536, 0.0887, 0.9312]], "relaxed_in": "r²SCAN+rVV10", "before_relaxation": {"source": "a calculated one from the Alexandria database", "space_group": "C2/c", "cell": {"a": 14.548, "b": 11.395, "c": 7.272, "beta": 91.85}, "sites": [["Sr", "4e", 0, 0.1029, 0.25], ["Sr", "8f", 0.1228, 0.3761, 0.9821], ["Ga", "8f", 0.2044, 0.1185, 0.5826], ["Sb", "8f", 0.1151, 0.3259, 0.4826], ["Sb", "8f", 0.1534, 0.089, 0.9311]]}}, "values": {"formation_energy_eV_per_atom": -0.837, "energy_above_hull_meV_per_atom": 37, "cohesive_energy_eV_per_atom": 3.4, "band_gap_eV": 0.3, "gap_is_direct": false, "least_direct_gap_eV": 0.4, "density_g_per_cm3": 5.08, "volume_Å3_per_atom": 32.29, "magnetic_order": "none", "formation_energy_with_spin_orbit_eV_per_atom": -0.838, "band_gap_with_spin_orbit_eV": 0.21, "least_direct_gap_with_spin_orbit_eV": 0.31, "dimensions_of_bonding": 3, "is_polar": false, "nearest_neighbours_Å": {"Ga–Sb": 2.65, "Sr–Sb": 3.24}, "neighbours": {"Sr1": "6 Sb (2 at 3.24, 2 at 3.32 and 2 at 3.42 Å) and 2 Ga at 3.73 Å", "Sr2": "6 Sb at 3.29 to 3.65 Å and 1 Ga at 3.74 Å", "Ga": "4 Sb at 2.65 to 2.74 Å, 1 Ga at 3.48 Å and 2 Sr at 3.73 and 3.74 Å", "Sb1": "2 Ga at 2.72 and 2.74 Å (79° apart) and 5 Sr at 3.36 to 3.65 Å", "Sb2": "2 Ga at 2.65 and 2.66 Å (115° apart) and 4 Sr (1 at 3.24, 2 at 3.29 and 1 at 3.32 Å)"}, "lowest_mixture_of_other_formulas": [{"formula": "Sr3GaSb3", "space_group": "P2_1/c", "share_of_atoms": 0.778, "formation_energy_eV_per_atom": -1.065, "structure_is_from": "the Materials Project"}, {"formula": "GaSb", "space_group": "F-43m", "share_of_atoms": 0.222, "formation_energy_eV_per_atom": -0.206, "structure_is_from": "the Materials Project"}], "energy_above_that_mixture_meV_per_atom": 37}, "notes_on_the_results": {"notes": ["With a gap as narrow as this crystal's, r²SCAN+rVV10 can put the wrong valley lowest, as it does in Ge.", "The formation energy is relative to fcc Sr (ferromagnetic in r²SCAN+rVV10, unlike the real metal; the moments lower that metal by about 8 meV per Sr atom), α-Ga and rhombohedral Sb.", "The relaxed crystal is itself among the listed phases, one built by analogy with a form of Sr₃Ga₂As₄.", "No moments survive from a start with parallel spins.", "The band gap is indirect, from Γ to a point near k = (0.36, 0, −0.02). At their nearest, the two edges' k-points lie 0.16 Å⁻¹ apart. The least direct gap lies at Γ. Here k is in the reciprocal axes of the conventional cell.", "Spin–orbit coupling changes the gap by at most a third, and on average narrows the direct gaps by under a third of the least one, so the bands are taken not to be inverted by it.", "In r²SCAN+rVV10, a gap as narrow as this crystal's is often half the real one, or less."], "on_the_method": {"known_error": "On compounds with a large volume per atom in our tests, it missed measured formation enthalpies by 0.06 eV per atom and volumes by 1.7% on average. Its competing phases and elements may have used any of our builds. Put on one zero, their energies agreed within 0.13 meV per atom in nine of ten, but about one magnetic run in fifty ended in another state."}}, "run_times": {"relaxation_and_ground_state": ["The learned potential PET-MAD, first guess at the structure, which DFT may not use (18 atoms): 20 s on 4 vCPUs (AMD EPYC).", "r²SCAN+rVV10 single point, 3 runs (18 atoms): from 9 s (64 k-points) to 13 s (24 k-points, spin-polarised, light settings) on 16 vCPUs (AMD EPYC), summing to 32 s.", "r²SCAN+rVV10 single point, 2 runs (18 atoms, 24 k-points): 10 s and 12 s (light settings) on 4 vCPUs (AMD EPYC).", "r²SCAN+rVV10 relaxation (18 atoms, 30 k-points, 6 steps): 16 s on 16 vCPUs (AMD EPYC).", "r²SCAN+rVV10 single point with band energies, 3 runs (18 atoms, 48 k-points): from 16 s (bands at 21 k-points) to 23 s (bands at 76 k-points) on 16 vCPUs (AMD EPYC), summing to 57 s.", "r²SCAN+rVV10+SOC single point with band energies, 2 runs (18 atoms, 24 k-points): 26 s (bands at 12 k-points) and 30 s (with a search for the band edges over many further k-points) on 16 vCPUs (AMD EPYC).", "Together these used 46 vCPU-minutes."]}}